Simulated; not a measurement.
{"formula": "Sr(XeF2)3(PF6)2", "space_group": "C2/m", "property": "spin–orbit splittings at the band edges", "method": {"name": "r²SCAN with spin–orbit coupling", "program": "dft", "known_error": "In our tests on 11 semiconductors with no atom heavier than tellurium, r²SCAN's split-off energies were typically 5% under the measured ones (in Carrier and Wei, arXiv:cond-mat/0403409), while its gaps are usually too narrow, and its spin splittings have had only one test against measurement (Sakano et al., arXiv:1205.3005)."}, "notes": ["The bands, and so the gap, were made self-consistent with spin–orbit coupling, with no atom moved.", "The crystal has an inversion, which with time reversal keeps every level twofold, so no band's spins are split.", "Coordinates of k are in the reciprocal axes of the conventional cell.", "The remaining notes are on the crystal's structure and ground state.", "The gap of a halide in r²SCAN+rVV10 is typically 25 to 35% too narrow, by our tests.", "With spin–orbit coupling a gap in r²SCAN+rVV10 is usually too narrow, so it needn't be nearer the real one than the gap without."], "caution": "The crystal's structure or ground state is in some doubt; see the notes after the results.", "values": {"r²SCAN_gap_without_the_coupling_eV": 3.76, "r²SCAN_gap_with_the_coupling_eV": 3.58, "valence_top_at": "near k = (0.33, 0, 0)", "conduction_bottom_at": "zone-boundary point k = (1, 0, −0.5)", "valence_spin_splitting_meV": 0, "valence_spin_splitting_coefficient_α_eV_Å": 0, "conduction_spin_splitting_meV": 0, "conduction_spin_splitting_coefficient_α_eV_Å": 0}, "structure": {"cell": {"a": 12.171, "b": 11.883, "c": 10.512, "beta": 99.41}, "sites": [["Sr", "4i", 0.2153, 0, 0.7217], ["P", "4e", 0.25, 0.25, 0], ["P", "4i", 0.2958, 0, 0.4048], ["Xe", "2a", 0, 0, 0], ["Xe", "2b", 0, 0.5, 0], ["Xe", "8j", 0.0551, 0.2381, 0.3324], ["F", "4i", 0.0357, 0, 0.8192], ["F", "4i", 0.1826, 0, 0.4769], ["F", "4i", 0.2147, 0, 0.2686], ["F", "4i", 0.3694, 0, 0.55], ["F", "4i", 0.4047, 0, 0.3396], ["F", "4i", 0.4183, 0, 0.8182], ["F", "8j", 0.08, 0.1508, 0.6335], ["F", "8j", 0.132, 0.2389, 0.0496], ["F", "8j", 0.1888, 0.3088, 0.8713], ["F", "8j", 0.1917, 0.32, 0.304], ["F", "8j", 0.2049, 0.3648, 0.5908], ["F", "8j", 0.2304, 0.1252, 0.9301]], "relaxed_in": "r²SCAN+rVV10", "starting_structure": "a measured one from the Crystallography Open Database"}, "ground_state": {"method": "r²SCAN+rVV10", "program": "dft", "energy_above_hull_meV_per_atom": 0, "magnetic_order": "none"}, "notes_on_the_results": {"notes": ["Without the coupling, the valence edge at the zone-boundary point k = (1, 0, 0) has three levels within 85 meV. With it, the second pair of levels there lies 29 meV lower than the first, and the third 157 meV lower. The closest fit to one threefold level has a split-off energy of 130 meV. That doesn't count as a value, since without the coupling another level lies only 6.3 meV beyond them, and may be among those pairs.", "Without the coupling, the conduction edge isn't a threefold level that lies clear of the other bands, so it gets no split-off energy.", "The remaining notes are on the crystal's structure and ground state.", "The ground state's band edges weren't searched for again with spin–orbit coupling, so its gap with that may be too wide."]}, "run_times": {"this_property": ["r²SCAN single point, 2 runs (48 atoms): 13 s (18 k-points) and 37 s (60 k-points) on 16 vCPUs (Intel Xeon).", "r²SCAN single point with band energies, 2 runs (48 atoms, 18 k-points, bands at 59 k-points): 60 s to 1.8 min each on 16 vCPUs (Intel Xeon).", "r²SCAN+SOC single point with band energies (48 atoms, 18 k-points, with a search for the band edges over many further k-points): 72 s on 16 vCPUs (Intel Xeon).", "Together these used 78 vCPU-minutes."]}}